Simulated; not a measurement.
{"formula": "ZnZrNb2O8", "space_group": "P2", "property": "electronic permittivity and Born charges", "method": {"name": "HSE06 perturbation theory, with the ions held, on the structure from r²SCAN", "program": "dft", "known_error": "In our tests of HSE06 on 19 crystals without moments, the electronic permittivity was typically 2% from the measured one, and at worst 35% too low."}, "notes": ["The indices and the reflectance, at normal incidence, hold well below the gap and above the vibrations, and the polarisability is by Clausius and Mossotti's relation. A single permittivity is a mean over directions, and the single index and the reflectance follow from the mean electronic permittivity. The principal indices are listed lowest first, and the birefringence is their spread.", "Tensors have x along a and y in the plane of a and b, and a Born tensor is that of the atom at its site's listed position, with a row for each direction of the field. An element's sites are numbered in the structure's order.", "The structure's stability wasn't tested in HSE06.", "The remaining notes are on the crystal's structure and ground state.", "In a wide-gap oxide of Ti, V, Nb, Ta, Mo or W, the gap in r²SCAN is typically 0 to 15% below the measured edge of absorption, by our tests."], "values": {"electronic_permittivity": 4.74, "refractive_index": 2.18, "principal_refractive_indices": [2.108, 2.178, 2.242], "birefringence": 0.134, "reflectance_below_the_gap": 0.137, "electronic_polarisability_Å3_per_formula_unit": 18.5, "electronic_permittivity_tensor": [[4.84, 0, 0.13], [0, 4.44, 0], [0.13, 0, 4.93]], "born_charges_e": [{"site": "Zn", "mean": 2.79, "tensor": [[3.09, 0, -0.04], [0, 2.53, 0], [-0.06, 0, 2.75]]}, {"site": "Zr", "mean": 6.17, "tensor": [[7.17, 0, 0.18], [0, 5.46, 0], [0.27, 0, 5.86]]}, {"site": "Nb1", "mean": 6.53, "tensor": [[6.03, 0, -0.01], [0, 5.82, 0], [1.09, 0, 7.73]]}, {"site": "Nb2", "mean": 6.04, "tensor": [[5.79, 0, 0.68], [0, 5.92, 0], [-0.36, 0, 6.41]]}, {"site": "O1", "mean": -2.64, "tensor": [[-3.01, 1.64, -0.74], [1.59, -2.92, 0.35], [-0.71, 0.22, -1.98]]}, {"site": "O2", "mean": -2.79, "tensor": [[-3.05, -1.06, -1.59], [-1.15, -2.33, -0.61], [-1.65, -0.56, -3.01]]}, {"site": "O3", "mean": -2.8, "tensor": [[-2.87, -0.98, 1.24], [-0.89, -2.34, -0.11], [1.18, -0.21, -3.18]]}, {"site": "O4", "mean": -2.54, "tensor": [[-2.11, 0.33, 0.67], [0.31, -2.28, 0.82], [0.72, 0.96, -3.21]]}]}, "structure": {"cell": {"a": 4.822, "b": 5.733, "c": 5.06, "beta": 91.12}, "sites": [["Zn", "1a", 0, 0, 0], ["Zr", "1b", 0, 0.3766, 0.5], ["Nb", "1c", 0.5, 0.5244, 0], ["Nb", "1d", 0.5, 0.8899, 0.5], ["O", "2e", 0.233, 0.0843, 0.3406], ["O", "2e", 0.2424, 0.3191, 0.838], ["O", "2e", 0.2771, 0.5901, 0.3168], ["O", "2e", 0.285, 0.8039, 0.8114]], "relaxed_in": "r²SCAN", "starting_structure": "a calculated one from the Materials Project"}, "ground_state": {"method": "r²SCAN", "program": "dft", "energy_above_hull_meV_per_atom": 17, "magnetic_order": "none"}, "run_times": {"this_property": ["HSE06 single point (12 atoms, 3×3×3 k-mesh): 16 s on 16 vCPUs (Intel Xeon).", "HSE06 DFPT permittivity and Born charges with their ground state (12 atoms, 3×3×3 k-mesh, further k-points of its own for the field's response): 40 s on 16 vCPUs (Intel Xeon).", "Together these used 15 vCPU-minutes."]}}